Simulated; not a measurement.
{"formula": "RbNaMgP2O7", "space_group": "Pna2_1", "property": "electric field gradients and quadrupole couplings", "method": {"name": "r²SCAN", "program": "dft", "known_error": "In our tests on 74 crystals, 83 quadrupole couplings of various elements lay typically 10% from the measured ones, and within 25% four times in five, though small ones can be far off."}, "notes": ["The gradients are for atoms at rest. Vzz is the tensor's principal value of largest size. A coupling is the size of eQVzz/h, for the isotope's tabulated quadrupole moment Q (Stone, IAEA, INDC(NDS)-0833, 2021). A site's number counts its element's sites in the structure's order.", "The remaining notes are on the crystal's structure and ground state.", "The gap in r²SCAN is typically 20 to 30% too narrow, by our tests."], "structure": {"cell": {"a": 14.702, "b": 5.161, "c": 9.472}, "sites": [["Rb", "4a", 0.0929, 0.0126, 0], ["Na", "4a", 0.1471, 0.5453, 0.3319], ["Mg", "4a", 0.1835, 0.0073, 0.5854], ["P", "4a", 0.0531, 0.4863, 0.6161], ["P", "4a", 0.2164, 0.4978, 0.7757], ["O", "4a", 0.0458, 0.5252, 0.1527], ["O", "4a", 0.0847, 0.7421, 0.5531], ["O", "4a", 0.0873, 0.2633, 0.5246], ["O", "4a", 0.107, 0.4565, 0.7684], ["O", "4a", 0.2341, 0.784, 0.7474], ["O", "4a", 0.2419, 0.413, 0.9234], ["O", "4a", 0.2432, 0.8156, 0.1661]], "relaxed_in": "r²SCAN", "starting_structure": "a measured one from the Crystallography Open Database"}, "values": {"sites": {"Rb": {"Vzz_1e21_V_per_m2": 6.12, "asymmetry": 0.11, "isotope": "87Rb", "quadrupole_coupling_size_MHz": 19.8, "highest_NQR_line_MHz": 9.9}, "Na": {"Vzz_1e21_V_per_m2": 0.74, "asymmetry": 0.54, "Vzz_axis": "at 89° to its shortest bond (to O)", "isotope": "23Na", "quadrupole_coupling_size_MHz": 1.87, "highest_NQR_line_MHz": 0.98}, "Mg": {"Vzz_1e21_V_per_m2": 1.02, "asymmetry": 0.15, "isotope": "25Mg", "quadrupole_coupling_size_MHz": 4.92, "highest_NQR_line_MHz": 1.47}, "P1": {"Vzz_1e21_V_per_m2": 7.22, "asymmetry": 0.43}, "P2": {"Vzz_1e21_V_per_m2": 5.49, "asymmetry": 0.09}, "O1": {"Vzz_1e21_V_per_m2": 7.62, "asymmetry": 0.14, "isotope": "17O", "quadrupole_coupling_size_MHz": 4.72, "highest_NQR_line_MHz": 1.41}, "O2": {"Vzz_1e21_V_per_m2": 8.09, "asymmetry": 0.27, "isotope": "17O", "quadrupole_coupling_size_MHz": 5.01, "highest_NQR_line_MHz": 1.48}, "O3": {"Vzz_1e21_V_per_m2": 8.29, "asymmetry": 0.37, "isotope": "17O", "quadrupole_coupling_size_MHz": 5.13, "highest_NQR_line_MHz": 1.5}, "O4": {"Vzz_1e21_V_per_m2": 11.2, "asymmetry": 0.67, "isotope": "17O", "quadrupole_coupling_size_MHz": 6.95, "highest_NQR_line_MHz": 1.94}, "O5": {"Vzz_1e21_V_per_m2": 8.49, "asymmetry": 0.1, "isotope": "17O", "quadrupole_coupling_size_MHz": 5.25, "highest_NQR_line_MHz": 1.57}, "O6": {"Vzz_1e21_V_per_m2": 8.44, "asymmetry": 0.17, "isotope": "17O", "quadrupole_coupling_size_MHz": 5.23, "highest_NQR_line_MHz": 1.56}, "O7": {"Vzz_1e21_V_per_m2": 8.22, "asymmetry": 0.26, "isotope": "17O", "quadrupole_coupling_size_MHz": 5.09, "highest_NQR_line_MHz": 1.51}}}, "ground_state": {"method": "r²SCAN", "program": "dft", "energy_above_hull_meV_per_atom": 0, "magnetic_order": "none"}, "run_times": {"this_property": ["r²SCAN single point with electric field gradients (48 atoms, 60 k-points): 31 s on 16 vCPUs (Intel Xeon)."]}}